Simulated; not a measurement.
{"film": "amorphous In–Zn oxide (In:Zn = 1:3)", "defect": "one added H", "series": "Added H atoms in amorphous In–Zn oxide (In:Zn = 1:3), from site to site", "method": "Plane-wave PAW DFT in our DFT code, at the one k-point (¼, ¼, ¼) and at the film's own fixed lattice. r²SCAN found the structures, with the middle of a smooth cutoff at 330 eV in the searches and then at 540 eV. HSE06, DD-PBE0 and HISS are single points at those structures, at 510 eV. DD-PBE0 has 1/ε∞ = 0.252 of exact exchange, by the film's calculated ε∞, and HISS is a double range-separated hybrid. An even number of electrons was relaxed without spin, and then tested for a lower magnetic state in r²SCAN, but in the hybrids only at saddles with a narrow gap. \"HSE06, relaxed\" is no single point, but has each structure converged again in HSE06. At each charge DFT relaxed starting structures about the site, and for a full shell that stayed there a learned potential proposed more. The lowest form at the site was taken, which needn't be the lowest in the cell. Where hops were searched, it then settled, step by step, into any lower minimum that it reaches with its electrons kept, either over less than 0.2 eV or, if that minimum is no hop away, by a way no higher than its lowest hop. Values are for the settled form unless they say otherwise. H was searched throughout one sphere, of radius 3.5 Å about an O, so its forms lie at different places. At +1 it's a hydroxyl. At −1 it was searched as H⁻ on metal, and separately as a hydroxyl beside two electrons that metals trap within 4.2 Å of the H, and a level takes the lower of those in each method unless it says otherwise. That second search mostly began by drawing two metals together as the O between them made way. It had no learned potential, hops or settling, so how fast its form arises is unknown, and charge 0 wasn't started from it. A formation energy has the Fermi level at the conduction edge, counts O from ½O₂ and H from ½H₂ at rest, and has Kumagai and Oba's correction for a charge's images. A level (q/q′) is the Fermi level at which those charges tie. Levels are counted from the same method's conduction edge in the perfect cell, with its atoms at rest, so a negative one is in the gap and a positive one in the band. That edge is at Γ, from a 2×2×2 mesh. Electrons that spread over more than a quarter of the atoms are the band's, and give no value. Atoms' shares and charges, lengths and harmonic wavenumbers are r²SCAN's. A free energy adds the ideal gas and three modes for each atom that comes or goes, and no other change in the film's vibrations or edges. To see whether the glass itself had relaxed, each full shell's form was undone, with any missing O put back in the best of up to 25 holes. A form one hop away wasn't, and may include such a gain. It's the end of one of the lowest few hops, and others may end lower. In, Ga and Zn count as bonded to O within 2.65, 2.35 and 2.5 Å, and to H within 2.45, 2.2 and 2.25. A bond to O is broken or made if it passes that by 0.15 Å on both sides. Coordinates are in Å from the O, the vacant site, the H or the middle of two H.", "film's_making": "The film is modelled by 7 cubic, periodic and stoichiometric cells of 153 atoms, with no surface and no hydrogen of their own. A learned potential cooled each from a melt, at 30 K/ps from 1,900 to 700 K, at no pressure. Most compositions were cooled more slowly, but those like this one then tend to crystallise. 3 more of this film's cells were dropped for beginning to crystallise. r²SCAN relaxed the cells to zero pressure, though a cube keeps a shear stress of about 1 GPa, and aged them: it put a vacancy (neutral, and +2) or a proton at each O, or a hydride beside each metal atom, relaxed, undid that and relaxed again, and kept any form that was over 0.04 eV lower with no O–O or metal–metal bond. A wider search can still find lower ones. A sputtered or ALD film isn't made so, and its structure may differ.", "known_errors": "At 34 sites r²SCAN's search was repeated with twice the effort and another seed. Of their 60 forms, 49 kept their energy within 0.05 eV. Seven came out lower, by up to 0.4 eV (about 30% of r²SCAN's gap), and four higher, by up to 0.75. Forms in five compositions were relaxed again in cells eight times as large, in r²SCAN at the lower cutoff and with no new search. Some bare vacancies then gave their electrons to the band, and fell by 0.4 to 1.5 eV (30% of r²SCAN's gap or more), so the small cell can hold forms that a film wouldn't. They were all three neutral ones whose filled level lay within 0.3 eV of the conduction edge, three of 13 from there to 0.7, and seven of nine at +1 within 0.6, but none of 13 deeper forms. With electrons kept at the defect, 39 levels moved by 0.05 eV (root mean square; 4% of that gap), and 81 formation energies by 0.06, but 20 others, in which more than five atoms move over 0.5 Å, by 0.18 (15%). At the same structures, 16 r²SCAN levels differed in VASP by 0.04 eV, and 40 formation energies by 0.07 (root mean squares; 3 and 5% of the gap). From each method's conduction edge, 29 levels lay on average 0.57 eV higher in r²SCAN than in the RPA with G₀W₀'s edge, and 0.40 higher in HSE06 (19 and 14% of G₀W₀'s gap). DD-PBE0's and HISS's differed from the RPA's by 2 and 5% of it (root mean squares), though their gaps are 17% wider. Those tests were made before the hydroxyl was searched at −1. With about twice the starts its energy stayed within 0.05 eV at 17 of 24 sites, fell at six, by up to 0.3 eV (about 25% of r²SCAN's gap), and rose at one, by 0.4. A site then also starts from the whole cell's other minima, which lowered about one in eight, by a median of 0.3 eV and up to 1.2. Others may be missed by as much. In cells eight times as large, 20 forms with two electrons trapped beside one H were relaxed again too. Five of the nine whose filled level lay over r²SCAN's conduction edge or within 0.3 eV of it gave them to the band, but none of 11 deeper ones. With their electrons kept, their levels moved by 0.05 eV (root mean square; 3% of r²SCAN's gap). With the hydroxyl, 13 r²SCAN levels differed in VASP by 0.02 eV (2% of the gap), and 11 lay on average 0.57 eV over the RPA's, HSE06's 0.36 over, DD-PBE0's 0.04 under and HISS's 0.06 over (19, 12, 1 and 2% of G₀W₀'s gap). The correction for images puts its whole charge at the H, which by a model of two point charges lowers its level by about 0.02 eV.", "lab_check": "We found no measured thermodynamic level or formation energy of this defect in an amorphous film, so those and their trends with composition are unchecked. r²SCAN and HSE06 make H a shallow donor in crystalline ZnO, In₂O₃ and β-Ga₂O₃, as H or muonium is observed to be, while DD-PBE0 and HISS put its (+1/−1) level 0.3 eV under β-Ga₂O₃'s conduction edge. In dense amorphous InGaZnO₄ each method makes the lowest H⁺ stabler than the lowest H⁻ up to the conduction edge, in all eight cells, and in HSE06 no neutral atom was stable at any of 58 sites, as measured carriers and muons imply. A hydroxyl beside two trapped electrons, which was searched after that check, is stabler than the cell's lowest H⁺ at the edge in one of them in DD-PBE0 and HISS, and in none in r²SCAN or HSE06. With no bar set, H⁻'s filled level there (at the 50 or so sites where it stood out from the valence band) was on average 27% shallower in HSE06 than a measured state that grows with H but may be OH's, and 3 to 6% deeper in HISS and DD-PBE0. Five of hydrogen's harmonic wavenumbers in crystalline ZnO and In₂O₃ were 5.3% from measured ones in r²SCAN (root mean square, with the stretches' anharmonicity taken out), which just misses our bar of 5%. HSE06's gap of amorphous InGaZnO₄ is 21% under measured ones, and DD-PBE0's and HISS's are 8 to 9% over.", "cell": {"atoms": "In18 Zn54 O81", "side_Å": 12.35, "film's_density_g/cm³": 6.03}, "site": "cell 1, site 94, an O that was chosen at random, apart from its cell's others", "cell's_gap_eV": {"r²SCAN": 0.95, "HSE06": 2.07, "DD-PBE0": 2.78, "HISS": 2.97, "HSE06, relaxed": 2.12}, "calculated_static_permittivity_in_the_correction": 13.3, "charges": [{"charge": "+1", "starting_structures": "55, of which 9 went to another place or bonding", "hydrogen_is": "a hydroxyl", "hydrogen": [{"nearest_O_Å": 0.997, "next_O_Å": 1.66, "between_those_O_Å": 2.54, "nearest_O's_metals": "Zn at 2.01 Å (4 O), In at 2.10 Å (5 O), In at 2.54 Å (6 O)", "Bader_charge_e": 0.62}], "from_the_chosen_site_Å": 3.75, "film's_change": {"furthest_move": "In by 1.51 Å", "move_over_0.5_Å": "1 In and 3 Zn", "bonds_broken": "2 In–O and 4 Zn–O", "bonds_made": "2 In–O and 2 Zn–O"}, "atoms_within_3.5_Å_xyz": "H 0.00 0.00 0.00; O 0.46 -0.28 -0.84; O -1.30 0.82 0.63; Zn -0.94 -1.58 -1.45; Zn -1.75 1.24 -1.25; O -0.41 -2.11 1.72; In -0.14 2.31 1.50; In 2.41 -1.04 -1.10; O 1.47 1.09 2.27; O -2.63 -0.61 -1.21; In 1.26 1.80 -2.05; In 0.99 -0.98 2.70; Zn -2.97 -0.12 0.83; O 2.59 -1.29 1.11; O 0.77 2.99 -0.33; O -0.72 1.58 -2.83; O 3.00 1.55 -0.64", "H's_wavenumbers_cm⁻¹": [3098, 1070, 855], "formation_energy_eV": {"r²SCAN": -1.27, "HSE06": -0.99, "DD-PBE0": -0.68, "HISS": -0.56, "HSE06, relaxed": -0.95}, "of_which_the_images'_correction_in_r²SCAN_eV": 0.1, "to_add_for_a_free_energy_eV": {"for its H, against 0.05 bar of H₂": {"100 °C": 0.43}}}, {"charge": "0", "searched_without": "any start from the hydroxyl beside trapped electrons, which with one electron may be a form too, and the lowest", "starting_structures": "2, of which 1 gave electrons to the conduction band", "hydrogen_is": "H on metal", "hydrogen": [{"nearest_O_Å": 2.287, "its_metals": "Zn at 1.76 Å (4 O), Zn at 1.80 Å (4 O)", "Bader_charge_e": -0.21}], "from_the_chosen_site_Å": 2.96, "film's_change": {"furthest_move": "O by 1.06 Å", "move_over_0.5_Å": "1 O", "bonds_broken": "1 Zn–O", "bonds_made": "2 Zn–O"}, "formation_energy_eV": {"r²SCAN": 2.21, "HSE06": 2.64, "DD-PBE0": 2.65, "HISS": 2.94}}, {"charge": "−1", "searched_as": "H⁻ on metal", "starting_structures": "45, of which 7 went to another place or bonding and 8 gave electrons to the conduction band", "hydrogen_is": "H on metal", "hydrogen": [{"nearest_O_Å": 2.518, "its_metals": "Zn at 1.68 Å (4 O), Zn at 1.73 Å (4 O)", "Bader_charge_e": -0.42}], "from_the_chosen_site_Å": 4.43, "film's_change": {"furthest_move": "O by 1.24 Å", "move_over_0.5_Å": "3 O", "bonds_broken": "2 Zn–O", "bonds_made": "3 Zn–O"}, "atoms_within_3.5_Å_xyz": "H 0.00 0.00 0.00; Zn -1.28 0.47 -0.98; Zn 1.57 -0.60 0.38; O 0.92 -1.99 -1.24; O 0.17 1.19 -2.27; Zn 1.56 1.87 -1.00; O 1.19 -0.45 2.31; O 0.89 2.42 0.77; O -2.73 -0.62 0.03; O -2.07 2.16 -0.16; In 1.11 -0.60 -2.77; O 3.02 0.68 -0.46; Zn -0.55 -0.88 2.97; Zn 1.38 1.44 2.48; Zn -2.82 1.02 1.21; Zn -2.15 -2.32 0.70; O -0.75 -2.64 2.09", "H's_wavenumbers_cm⁻¹": [1569, 746, 617], "highest_filled_Kohn–Sham_level_with_over_8%_on_H,_where_near_or_over_the_valence_edge_eV": {"r²SCAN": -0.39, "HSE06": -1.32, "DD-PBE0": -2.02, "HISS": -2.1, "HSE06, relaxed": -1.38}, "formation_energy_eV": {"r²SCAN": 1.64, "HSE06": 1.52, "DD-PBE0": 1.2, "HISS": 1.09, "HSE06, relaxed": 1.49}, "of_which_the_images'_correction_in_r²SCAN_eV": 0.08, "to_add_for_a_free_energy_eV": {"for its H, against 0.05 bar of H₂": {"100 °C": 0.3}}}, {"charge": "−1", "searched_as": "a hydroxyl beside two trapped electrons", "starting_structures": "93, of which 69 gave electrons to the conduction band and 11 went to another place or bonding", "hydrogen_is": "a hydroxyl", "hydrogen": [{"nearest_O_Å": 0.966, "next_O_Å": 2.13, "between_those_O_Å": 3.04, "nearest_O's_metals": "Zn at 1.96 Å (4 O), In at 2.13 Å (6 O)", "Bader_charge_e": 0.56}], "trapped_electrons": {"of_the_highest_filled_level": "In with 4 O has 14% (and gains 0.57 e), Zn with 3 O has 12% (and gains 0.34 e), Zn with 3 O has 11% (and gains 0.30 e)", "closest_of_those_metals": "Zn–Zn at 2.63 Å, against 3.11 in the perfect film"}, "from_the_chosen_site_Å": 0.62, "film's_change": {"furthest_move": "O by 2.63 Å", "move_over_0.5_Å": "13 O, 8 Zn and 3 In", "bonds_broken": "3 In–O and 12 Zn–O", "bonds_made": "4 In–O and 12 Zn–O"}, "atoms_within_3.5_Å_xyz": "H 0.00 0.00 0.00; O 0.05 0.93 -0.26; O 0.21 -2.11 -0.24; Zn 0.81 0.79 -2.06; O -1.44 0.03 2.00; O 1.90 -0.34 1.53; In 0.18 -1.52 1.93; Zn -1.10 -1.69 -1.58; In -1.20 2.02 1.07; Zn 1.94 1.62 1.23; O -0.35 -0.46 -2.94; O -2.71 -1.16 -0.66; O 2.59 -0.15 -1.81; Zn 3.08 -0.81 0.01; O 0.57 2.37 2.30; Zn -2.91 -1.17 1.31", "H's_wavenumbers_cm⁻¹": [3698, 949, 579], "trapped_electrons'_Kohn–Sham_level_eV": {"r²SCAN": -0.34, "HSE06": -1.0, "DD-PBE0": -1.68, "HISS": -1.58, "HSE06, relaxed": -1.02}, "formation_energy_eV": {"r²SCAN": 1.51, "HSE06": 1.39, "DD-PBE0": 1.07, "HISS": 1.19, "HSE06, relaxed": 1.36}, "of_which_the_images'_correction_in_r²SCAN_eV": 0.05, "relaxed_at_+1,_in_r²SCAN_at_the_lower_cutoff": {"over_the_form_given_at_+1_eV": 2.06, "film's_furthest_atom_from_its_first_place_Å": 3.75}}], "level_(+1/−1)_from_the_conduction_edge_eV": {"r²SCAN": 1.39, "HSE06": 1.19, "DD-PBE0": 0.88, "HISS": 0.82, "HSE06, relaxed": 1.16}, "that_level_with_each_form_at_−1_eV": {"searched as H⁻ on metal": {"r²SCAN": 1.46, "HSE06": 1.25, "DD-PBE0": 0.94, "HISS": 0.82, "HSE06, relaxed": 1.22}, "searched as a hydroxyl beside two trapped electrons": {"r²SCAN": 1.39, "HSE06": 1.19, "DD-PBE0": 0.88, "HISS": 0.87, "HSE06, relaxed": 1.16}}, "stable_charge_at_the_conduction_edge,_before_any_hop": {"r²SCAN": "+1", "HSE06": "+1", "DD-PBE0": "+1", "HISS": "+1", "HSE06, relaxed": "+1"}, "those_methods_agree_on_it": true, "notes": ["At charge +1, it settled outside the places or the bonding that were searched, and the values are for where it went.", "At charge +1, the film doesn't go back once the defect is undone, but in r²SCAN stays 0.13 eV over where it began.", "At charge 0, in relaxed HSE06, the electrons lie in the conduction band, so there is no value.", "At charge 0, the program warns of gap_may_close in relaxed HSE06.", "At charge 0, relaxing in HSE06 led to another structure, with a move of 1.3 Å, so that has no value.", "In the first form at −1, it settled outside the places or the bonding that were searched, and the values are for where it went.", "In the first form at −1, the film doesn't go back once the defect is undone, but in r²SCAN stays 0.26 eV over where it began.", "In the second form at −1, the film doesn't go back once the defect is undone, but in r²SCAN stays 1.99 eV over where it began."], "note_on_the_runs": "A run of rough relaxations has up to four, with the time of all and the steps of the longest.", "run_times": ["rough r²SCAN relaxations of a search, in our DFT code, 33 runs (153 to 154 atoms): 41 to 475 s each on 8 vCPUs (AMD EPYC).", "relaxations with a learned potential, and not DFT, 2 runs (154 atoms): 6 to 7 s each on one shared H100.", "r²SCAN relaxation and single point, in our DFT code, 7 runs (153 to 154 atoms): 130 to 409 s each on 8 vCPUs (AMD EPYC, Intel Xeon).", "single points in HSE06, DD-PBE0, HISS, with the search for lower states, in our DFT code, 2 runs (154 atoms): 40 to 45 s each on one H100.", "HSE06 relaxation and single point, in our DFT code, 2 runs (154 atoms): 22 to 36 s each on one H100.", "r²SCAN force constants by finite differences, in our DFT code, 3 runs (154 atoms): 146 to 631 s each on 8 vCPUs (AMD EPYC, Intel Xeon).", "rough r²SCAN relaxations of a search, in our DFT code, 27 runs (153 to 154 atoms): 92 to 1,729 s each on 4 vCPUs (AMD EPYC, Intel Xeon).", "single points in HSE06, DD-PBE0, HISS, with the search for lower states, in our DFT code, 3 runs (153 to 154 atoms): 33 to 82 s each on one H200.", "HSE06 relaxation and single point, in our DFT code, 3 runs (153 to 154 atoms): 18 to 73 s each on one H200.", "the molecule H₂ in each method, in our DFT code (2 atoms): 55 s on one H200.", "r²SCAN relaxation and single point, in our DFT code (153 atoms): 15 s on one H200.", "single points in r²SCAN, HSE06, DD-PBE0, HISS, with the search for lower states, in our DFT code (153 atoms): 107 s on one H200.", "single points in HSE06, with the search for lower states, in our DFT code (153 atoms): 33 s on one H200."]}